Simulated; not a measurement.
{"formula": "FeBrF3", "space_group": "P2_1", "property": "band gap", "method": {"name": "HSE06, without phonons or spin–orbit coupling", "program": "dft", "known_error": "In our tests HSE06 left no gap in two magnets that are measured to have one of about 1 eV or more."}, "notes": ["The calculation keeps the crystal's symmetry, so it could miss a gap that needs orbitals or charges to order, or atoms to pair.", "The remaining notes are on the crystal's structure and ground state.", "r²SCAN+U+rVV10 can choose the wrong magnetic order, or give one to a crystal that really has none."], "caution": "The crystal's structure or ground state is in some doubt; see the notes after the results.", "values": {"band_gap_eV": 0.0, "sizes_of_the_largest_moments_within_atomic_spheres_μB": {"Fe": 3.87, "F": 0.25}}, "structure": {"cell": {"a": 5.396, "b": 4.967, "c": 6.821, "beta": 114.68}, "sites": [["Fe", "2a", 0.2227, 0, 0.4425], ["Br", "2a", 0.4556, 0.9054, 0.9542], ["F", "2a", 0.0713, 0.2785, 0.5565], ["F", "2a", 0.0884, 0.1008, 0.1692], ["F", "2a", 0.4266, 0.6794, 0.4492]], "relaxed_in": "r²SCAN+U+rVV10 (U = 2.5 eV on Fe)", "starting_structure": "a calculated one from the Alexandria database"}, "ground_state": {"method": "r²SCAN+U+rVV10", "program": "dft", "energy_above_hull_meV_per_atom": 180, "band_gap_eV": 0.0, "magnetic_order": "antiferromagnetic"}, "notes_on_the_results": {"notes": ["The bands touch, cross or nearly do, so any gap is under 0.05 eV.", "The band edges aren't followed once the gap has closed, so how far the bands overlap or have crossed is unknown.", "The remaining notes are on the crystal's structure and ground state.", "The crystal comes out as a metal with its U, which suits insulators: a U favours moments, and an order of charges or orbitals that would open a gap can be missed."]}, "run_times": {"this_property": ["HSE06 single point with band energies, 10 runs (20 atoms, 50 k-points, spin-polarised): from 72 s (bands at 5 k-points) to 3.6 min (bands at 10 k-points) on 16 vCPUs, summing to 23 min.", "HSE06 single point with band energies (20 atoms, 50 k-points, bands at 7 k-points, spin-polarised): 33 s on 32 vCPUs (AMD EPYC).", "PBEsol+U single point, 2 runs (20 atoms, 8 k-points, spin-polarised): 6 to 9 s each on 4 vCPUs (AMD EPYC).", "PBEsol+U search for the lowest filling of the orbitals (20 atoms, 8 k-points, spin-polarised, light settings): 7 s on 4 vCPUs (AMD EPYC).", "Together these used 6.3 vCPU-hours."]}}